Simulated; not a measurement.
{"formula": "C5H11Cl2O3V", "space_group": "P-1", "property": "refractive index and optical absorption", "method": {"name": "r²SCAN+rVV10 by independent particles, moved to HSE06's gap, without excitons, local fields, phonons or spin–orbit coupling", "program": "dft", "known_error": "In our tests on three crystals of molecules or rare-gas atoms the refractive index was 6 to 9% too high, partly because their relaxed cells are denser than the measured ones."}, "notes": ["The onsets rest on HSE06's gap, which is too narrow in such crystals, and leave out excitons, which lower a real edge and so take back much of that error, or reverse it. In our two tests, that gap lay 0.3 and 0.4 eV above the measured edge of absorption.", "Coordinates of k are in the reciprocal axes of the conventional cell.", "The remaining notes are on the crystal's structure and ground state.", "In a crystal of molecules, the gap in r²SCAN+rVV10 was typically 35 to 45% narrower than by G₀W₀ in our tests."], "structure": {"cell": {"a": 7.136, "b": 7.189, "c": 9.265, "alpha": 102.52, "beta": 96.58, "gamma": 109.13}, "sites": [["V", "2i", 0.1065, 0.2598, 0.1441], ["H", "2i", 0.1145, 0.7217, 0.4931], ["H", "2i", 0.1124, 0.0444, 0.6607], ["H", "2i", 0.145, 0.4726, 0.6789], ["H", "2i", 0.2559, 0.9433, 0.444], ["H", "2i", 0.2489, 0.4724, 0.8635], ["H", "2i", 0.3826, 0.8176, 0.539], ["H", "2i", 0.3931, 0.8409, 0.9457], ["H", "2i", 0.437, 0.7852, 0.7591], ["H", "2i", 0.4238, 0.267, 0.8547], ["H", "2i", 0.4562, 0.2828, 0.6706], ["H", "2i", 0.4337, 0.8609, 0.2414], ["C", "2i", 0.1816, 0.5535, 0.7993], ["C", "2i", 0.2493, 0.8606, 0.5303], ["C", "2i", 0.2416, 0.9963, 0.6776], ["C", "2i", 0.3204, 0.7739, 0.8267], ["C", "2i", 0.4333, 0.1818, 0.7449], ["O", "2i", 0.0038, 0.4528, 0.1564], ["O", "2i", 0.1915, 0.8796, 0.7881], ["O", "2i", 0.3019, 0.3528, 0.0808], ["Cl", "2i", 0.1041, 0.9157, 0.1103], ["Cl", "2i", 0.2519, 0.3232, 0.3868]], "relaxed_in": "r²SCAN+rVV10", "starting_structure": "a measured one from the Crystallography Open Database"}, "values": {"refractive_index_at_long_wavelengths": 1.79, "electronic_permittivity": 3.22, "refractive_index_at_589_nm": 1.85, "refractive_index_at_589_nm_by_polarisation": {"at 42° from b": 1.77, "at 12° from c": 1.86, "at 25° from a": 1.9}, "birefringence_at_long_wavelengths": 0.104, "birefringence_at_589_nm": 0.132, "abbe_number": 20, "onset_of_direct_absorption_at_1_per_μm_eV": 3.44, "onset_above_band_gap_eV": 0.03, "onset_of_direct_absorption_at_10_per_μm_eV": 3.91, "direct_absorption_at_589_nm_per_μm": 0, "efficiency_of_an_ideal_solar_cell_0.5_μm_thick_by_direct_absorption_percent": 1.3}, "ground_state": {"method": "r²SCAN+rVV10", "program": "dft", "energy_above_hull_meV_per_atom": 148, "magnetic_order": "none"}, "notes_on_the_results": {"notes": ["Every transition is moved up by 1.22 eV, which makes the least direct gap 3.44 eV, as in HSE06. The band gap in HSE06 is 3.41 eV, and without phonons nothing is absorbed between the two.", "The transition across r²SCAN+rVV10's least direct gap, at the zone-boundary point k = (0.5, −0.5, 0.5), is weak: its Kane energy 2|p|²/m is 0.06 eV, as a mean over polarisations. No transition at that point up to 3.0 eV higher has a mean Kane energy of 1 eV.", "Some polarisation reaches 1 per μm at 3.44 eV, and at 4.19 eV all of them do, a spread of 0.75 eV. The first polarisation lies at 16° from a and the last at 47° from a, 63° apart. In between, the strongest absorption falls back to 1.3 per μm, at 3.84 eV.", "Up to 10 eV, the mean ε₂, smoothed by 0.1 eV, has peaks of 1.9 at 5.2 eV, 2.3 at 6.5 eV and 2.4 at 7.6 eV.", "The remaining notes are on the crystal's structure and ground state.", "Its volume ends 6% smaller than in the measured structure from which it began. The calculation leaves out thermal and zero-point expansion."]}, "run_times": {"this_property": ["HSE06 single point with band energies (44 atoms, 24 k-points, bands at 5 k-points): 27 s on 32 vCPUs (AMD EPYC).", "r²SCAN+rVV10 single point with independent-particle optics (44 atoms, 48 k-points, 191 bands, k·p interpolation between the k-points): 39 s on 16 vCPUs (AMD EPYC).", "r²SCAN+rVV10 single point with independent-particle optics (44 atoms, 48 k-points, 1 k-point for the optics, 67 empty bands): 34 s on 16 vCPUs (AMD EPYC).", "Together these used 34 vCPU-minutes."]}}